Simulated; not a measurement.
{"formula": "Na3Tl3CaBr8", "space_group": "R-3m", "property": "relaxed structure and formation energy", "method": {"name": "r²SCAN+rVV10", "program": "our DFT code"}, "notes": ["A learned potential took the relaxation's first steps, and DFT finished it. No distortion of lower symmetry was looked for, except any that an order of spins or orbitals brings, so the crystal may be unstable against one.", "The values with spin–orbit coupling rest on a further run, with no atom moved. All the others leave it out. In our tests on six compounds, our DFT code and VASP differed by 0.01 eV per atom on average in the coupling's effect on the formation energy.", "The hull is built from a list of measured and predicted phases of these elements, in the same method. Most of those were relaxed by a learned potential and then loosely by DFT, which in a few left the potential's cell as it was.", "Without spin–orbit coupling, which lowers free atoms of Tl, Pb, Bi and Po, the cohesive energy is too high.", "A label such as Br1 counts that element's sites, in the structure's order.", "The formation energy is relative to bcc Na, hcp Tl, fcc Ca and solid Br₂.", "Our list of phases has no other structure of this formula, so none was compared.", "Without spin–orbit coupling, the gap in r²SCAN+rVV10 of a halide of Tl or Pb is typically about 10% too narrow.", "With spin–orbit coupling a gap in r²SCAN+rVV10 is usually too narrow, so it needn't be nearer the real one than the gap without."], "structure": {"cell": {"a": 8.522, "c": 23.006}, "sites": [["Na", "9d", 0.5, 0, 0.5], ["Tl", "9e", 0.5, 0, 0], ["Ca", "3b", 0, 0, 0.5], ["Br", "6c", 0, 0, 0.2379], ["Br", "18h", 0.1631, 0.8369, 0.5703]], "relaxed_in": "r²SCAN+rVV10", "before_relaxation": {"source": "a calculated one from the Alexandria database", "space_group": "R-3m", "cell": {"a": 8.792, "c": 23.187}, "sites": [["Na", "9d", 0.5, 0, 0.5], ["Tl", "9e", 0.5, 0, 0], ["Ca", "3b", 0, 0, 0.5], ["Br", "6c", 0, 0, 0.2385], ["Br", "18h", 0.1602, 0.8398, 0.5699]]}}, "values": {"formation_energy_eV_per_atom": -1.539, "energy_above_hull_meV_per_atom": 31, "cohesive_energy_eV_per_atom": 3.17, "band_gap_eV": 3.08, "gap_is_direct": false, "least_direct_gap_eV": 3.71, "density_g_per_cm3": 4.69, "volume_Å3_per_atom": 32.15, "magnetic_order": "none", "formation_energy_with_spin_orbit_eV_per_atom": -1.503, "band_gap_with_spin_orbit_eV": 2.89, "least_direct_gap_with_spin_orbit_eV": 3.45, "dimensions_of_bonding": 3, "is_polar": false, "nearest_neighbours_Å": {"Ca–Br": 2.9, "Na–Br": 2.96, "Tl–Br": 3.29}, "neighbours": {"Na": "6 Br (2 at 2.96 and 4 at 2.97 Å) [NaBr₆ octahedron, angles 86 to 94°]", "Tl": "6 Br (4 at 3.29 and 2 at 3.30 Å) [TlBr₆ octahedron, angles 79 to 101°]", "Ca": "6 Br at 2.90 Å [CaBr₆ octahedron]", "Br1": "3 Na at 2.96 Å and 3 Tl at 3.30 Å", "Br2": "1 Ca at 2.90 Å, 2 Na at 2.97 Å and 2 Tl at 3.29 Å"}, "lowest_mixture_of_other_formulas": [{"formula": "NaBr", "space_group": "Fm-3m", "share_of_atoms": 0.4, "formation_energy_eV_per_atom": -1.8, "structure_is_from": "the Materials Project"}, {"formula": "TlCaBr3", "space_group": "Cmcm", "share_of_atoms": 0.333, "formation_energy_eV_per_atom": -1.785, "structure_is_from": "the Materials Project"}, {"formula": "TlBr", "space_group": "Pm-3m", "share_of_atoms": 0.267, "formation_energy_eV_per_atom": -0.954, "structure_is_from": "the Materials Project"}], "energy_above_that_mixture_meV_per_atom": 31}, "notes_on_the_results": {"notes": ["Through its 6 Br, Na shares edges with 4 Na, 4 Tl and 2 Ca, and corners with 6 Tl. Through its 6 Br, Tl shares edges with 4 Na, 4 Tl and 2 Ca, and corners with 6 Na. Through its 6 Br, Ca shares edges with 6 Na and 6 Tl.", "No moments survive from a start with parallel spins.", "The band gap is indirect, from the zone-boundary point k = (0, 0, 1.5) to Γ. The least direct gap lies at the zone-boundary point k = (0, 0, 1.5). Here k is in the reciprocal axes of the conventional cell."], "on_the_method": {"known_error": "On compounds with a large volume per atom in our tests, it missed measured formation enthalpies by 0.06 eV per atom and volumes by 1.7% on average. Its competing phases and elements may have used any of our builds. Put on one zero, their energies agreed within 0.13 meV per atom in nine of ten, but about one magnetic run in fifty ended in another state."}}, "run_times": {"relaxation_and_ground_state": ["The learned potential PET-MAD, first guess at the structure, which DFT may not use (15 atoms): 19 s on 4 vCPUs (AMD EPYC).", "Our DFT code, r²SCAN+rVV10 single point, 2 runs (15 atoms): 8 s (16 k-points) and 17 s (25 k-points, spin-polarised) on 4 vCPUs (Intel Xeon).", "Our DFT code, r²SCAN+rVV10 relaxation, 2 runs (15 atoms): 7 s (25 k-points, 6 steps) and 9 s (108 k-points, 2 steps) on 16 vCPUs (Intel Xeon).", "Our DFT code, r²SCAN+rVV10 single point with band energies, 2 runs (15 atoms, 25 k-points): 5 s (bands at 24 k-points) and 10 s (bands at 36 k-points) on 16 vCPUs.", "Our DFT code, r²SCAN+rVV10+SOC single point with band energies, 2 runs (15 atoms, 16 k-points): 9 s (with a search for the band edges over many further k-points) and 16 s (bands at 10 k-points) on 16 vCPUs.", "Together these used 18 vCPU-minutes."]}}